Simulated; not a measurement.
{"formula": "TlCuThSe3", "space_group": "Cmcm", "property": "phonon spectrum", "method": {"name": "harmonic phonons by finite displacements in r²SCAN+rVV10", "program": "Our DFT code for the forces and phonopy 4.13 for the interpolation, with our own scripts for the force constants and sums", "known_error": "In our tests of r²SCAN, 11 of 136 crystals with a measured structure had an imaginary mode, and in 7 crystals whose lowest mode was at 20i to 73i cm⁻¹, VASP's lay within 9 cm⁻¹ of it."}, "notes": ["The force constants are from frozen waves at 6 distinct wavevectors, on a superlattice that is at least 8 Å across.", "The LO–TO splitting is from Born charges and ε∞ found by perturbation theory in our DFT code with r²SCAN.", "The optical frequencies at Γ are without the shift of the longitudinal modes.", "The zone's boundary is listed only where a wave doubles the cell.", "The dispersion's lines are in the reciprocal axes of the conventional cell, and run from Γ up to the wave that doubles the primitive cell. A point with * is interpolated, which is least sure for the lowest branches, and can make a real mode imaginary. At ζ = 0 the longitudinal modes have their shift for that direction. On a superlattice under 10 Å across, a low mode with * can be off by half or more, as one was in our test of HfVGe.", "A negative frequency is an imaginary one.", "Wavevectors q are in the reciprocal axes of the conventional cell. After ≡ comes the shortest equivalent one.", "The vibrations are calculated without spin–orbit coupling, which can shift them with such heavy atoms.", "The remaining notes are on the crystal's structure and ground state.", "r²SCAN+rVV10 puts Cu's and Ag's filled d levels too high, so such a compound's gap is typically 0.6 to 1.1 eV too narrow, and can close."], "caution": "Some of these results are doubtful; see the notes after them.", "values": {"has_imaginary_modes": null, "highest_frequency_cm-1": 223, "optical_frequencies_at_gamma_cm-1": [26, 33, 38, 41, 44, 47, 51, 55, 65, 66, 69, 73, 82, 83, 112, 123, 127, 140, 140, 142, 142, 144, 146, 147, 154, 155, 176, 179, 184, 185, 186, 191, 210], "highest_longitudinal_frequency_at_gamma_cm-1": 223, "frequencies_at_zone_boundary_cm-1": {"q = (1, 0, 0) ≡ (0, 1, 0)": [-4, 25, 30, 32, 34, 35, 38, 43, 48, 49, 59, 65, 68, 70, 75, 79, 85, 114, 124, 127, 139, 140, 142, 142, 145, 150, 152, 154, 154, 164, 179, 182, 187, 193, 203, 209], "q = (0, 0, 1/2)": [14, 14, 25, 25, 37, 37, 42, 42, 55, 55, 64, 64, 68, 68, 75, 75, 99, 99, 125, 125, 140, 140, 142, 142, 144, 144, 153, 153, 165, 165, 182, 182, 187, 187, 219, 219], "q = (1, 0, 1/2) ≡ (0, 1, 1/2)": [22, 22, 34, 34, 38, 38, 40, 40, 49, 49, 65, 65, 68, 68, 74, 74, 100, 100, 125, 125, 140, 140, 142, 142, 148, 148, 152, 152, 157, 157, 178, 178, 197, 197, 209, 209], "q = (1/2, 1/2, 0)": [28, 28, 41, 42, 42, 46, 51, 52, 60, 68, 68, 75, 76, 84, 85, 98, 98, 100, 132, 139, 140, 144, 145, 149, 149, 154, 155, 157, 158, 167, 175, 182, 183, 186, 190, 206], "q = (1/2, 1/2, 1/2)": [28, 28, 42, 42, 45, 45, 52, 52, 68, 68, 76, 76, 82, 82, 86, 86, 99, 99, 136, 136, 141, 141, 144, 144, 151, 151, 155, 155, 164, 164, 173, 173, 189, 189, 202, 202]}, "dispersion_cm-1": {"(ζ, 0, 0)": {"ζ = 0": [0, 0, 0, 26, 33, 38, 44, 45, 47, 51, 55, 65, 66, 70, 73, 82, 83, 112, 123, 131, 140, 140, 142, 144, 146, 147, 154, 155, 176, 179, 184, 185, 186, 191, 191, 210], "ζ = 1/2*": [28, 29, 41, 43, 43, 46, 48, 53, 60, 68, 68, 75, 76, 84, 85, 98, 99, 101, 134, 136, 140, 143, 145, 149, 149, 155, 156, 157, 157, 168, 174, 182, 184, 186, 190, 206], "ζ = 1": [-4, 25, 30, 32, 34, 35, 38, 43, 48, 49, 59, 65, 68, 70, 75, 79, 85, 114, 124, 127, 139, 140, 142, 142, 145, 150, 152, 154, 154, 164, 179, 182, 187, 193, 203, 209]}, "(0, ζ, 0)": {"ζ = 0": [0, 0, 0, 26, 33, 38, 41, 44, 47, 51, 65, 66, 69, 71, 74, 82, 83, 113, 123, 127, 140, 140, 142, 142, 144, 146, 150, 154, 155, 176, 179, 184, 185, 191, 204, 210], "ζ = 1/2*": [7, 19, 26, 26, 33, 33, 40, 41, 47, 56, 59, 65, 69, 72, 75, 80, 84, 113, 123, 127, 140, 140, 142, 142, 145, 146, 151, 154, 154, 171, 180, 183, 187, 192, 203, 209], "ζ = 1": [-4, 25, 30, 32, 34, 35, 38, 43, 48, 49, 59, 65, 68, 70, 75, 79, 85, 114, 124, 127, 139, 140, 142, 142, 145, 150, 152, 154, 154, 164, 179, 182, 187, 193, 203, 209]}, "(0, 0, ζ)": {"ζ = 0": [0, 0, 0, 28, 33, 38, 41, 44, 47, 55, 56, 65, 66, 69, 73, 82, 93, 112, 123, 127, 140, 140, 142, 142, 144, 146, 147, 155, 164, 176, 179, 184, 186, 187, 210, 223], "ζ = 1/4*": [6, 14, 20, 31, 31, 38, 41, 45, 47, 55, 57, 66, 68, 69, 71, 81, 95, 108, 123, 126, 140, 140, 142, 142, 144, 144, 150, 155, 163, 172, 180, 184, 186, 187, 213, 222], "ζ = 1/2": [14, 14, 25, 25, 37, 37, 42, 42, 55, 55, 64, 64, 68, 68, 75, 75, 99, 99, 125, 125, 140, 140, 142, 142, 144, 144, 153, 153, 165, 165, 182, 182, 187, 187, 219, 219]}}, "density_of_states": {"bin_width_cm-1": 20, "percent_of_modes": [1, 10, 14, 14, 9, 2, 10, 19, 8, 9, 4, 0], "percent_imaginary": "<0.1"}, "mean_frequency_cm-1": null, "zero_point_energy_meV_per_atom": null, "vibrational_entropy_J_per_K_mol_atoms": null, "isochoric_heat_capacity_J_per_K_mol_atoms": null}, "structure": {"cell": {"a": 4.173, "b": 14.232, "c": 10.887}, "sites": [["Tl", "4c", 0, 0.2518, 0.25], ["Cu", "4c", 0, 0.5343, 0.25], ["Th", "4a", 0, 0, 0], ["Se", "4c", 0, 0.9328, 0.25], ["Se", "8f", 0, 0.367, 0.5664]], "relaxed_in": "r²SCAN+rVV10", "starting_structure": "a measured one from the Crystallography Open Database"}, "ground_state": {"method": "r²SCAN+rVV10", "program": "our DFT code", "energy_above_hull_meV_per_atom": 0, "magnetic_order": "none"}, "notes_on_the_results": {"notes": ["It isn't settled whether any mode is imaginary. The lowest calculated mode is 4i cm⁻¹ at the zone-boundary point q = (1, 0, 0) ≡ (0, 1, 0). That mode's stiffness is within the calculation's noise of zero. It has 46% of its kinetic energy on Tl, 25% on Se and 24% on Th, and moves the atoms mostly along c. Tl moves furthest.", "The sums over the modes don't count as values, since they need every mode to be real, which is in doubt. With every imaginary mode taken as a real one of the same size, the sums over the zone give a mean frequency of 111 cm⁻¹, a zero-point energy of 20.6 meV per atom, and at 298 K an entropy of 45.1 and a heat capacity of 24.2 J/(K·mol of atoms). The lowest gap in the spectrum runs from 114 to 123 cm⁻¹."]}, "run_times": {"this_property": ["Our DFT code, r²SCAN+rVV10 single point (12 atoms, 96 k-points): 30 s on 4 vCPUs (AMD EPYC).", "Our DFT code, r²SCAN+rVV10 single point, 54 runs: from 17 s (12 atoms, 96 k-points) to 54 s (24 atoms, 48 k-points) on 16 vCPUs (AMD EPYC), summing to 34 min.", "Our DFT code, r²SCAN DFPT permittivity and Born charges with their ground state (12 atoms, 81 k-points, further k-points of its own for the field's response): 39 s on 16 vCPUs (AMD EPYC).", "phonopy, phonon spectrum and thermal properties from given force constants (12 atoms): 3 s on 4 vCPUs (AMD EPYC).", "phonopy, phonon density of states from given force constants (12 atoms): 2 s on 4 vCPUs (AMD EPYC).", "phonopy, phonon dispersion from given force constants (12 atoms): 2 s on 4 vCPUs (AMD EPYC).", "Together these used 9.3 vCPU-hours."]}}